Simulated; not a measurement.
{"formula": "Ac3MnGa2O9", "space_group": "C2/m", "property": "effective masses", "method": {"name": "r²SCAN+U without spin–orbit coupling or phonons, as the bare bands' conductivity masses, averaged over each edge's carriers at 300 K", "program": "The DFT code and BoltzTraP2 26.3.1", "known_error": "We have no test on magnets, whose masses depend strongly on the functional and the U."}, "notes": ["A carrier's mass is the harmonic mean over directions.", "The distance to the next band is the least at one k-point, among the states within 0.1 eV of the edge.", "A density-of-states mass is that of one band with both spins which would hold as many carriers.", "The moments are held in their order, which a real crystal may have lost at 300 K. Another order, even of nearly the same energy, can halve or double a heavy mass.", "These masses can depend strongly on the U, and with the same U two codes differed by a quarter in one of our tests. Real carriers in such a crystal may hop as small polarons, which are left out.", "Coordinates of k are in the reciprocal axes of the conventional cell.", "The remaining notes are on the crystal's structure and ground state.", "In our tests on oxides, the gap in r²SCAN with a U missed measured ones by 0.5 eV on average, and was about as often too wide as too narrow.", "r²SCAN+U can choose the wrong magnetic order, or give one to a crystal that really has none.", "With a U, an order of the d orbitals can distort a crystal far more than it really does."], "caution": "Some of these results are doubtful; see the notes after them.", "values": {"electron_mass_mₑ": 0.81, "electron_masses_by_direction_mₑ": {"along b": 0.6, "at 13° from the normal to the ab plane": 0.78, "at 13° from a": 1.3}, "electron_density_of_states_mass_mₑ": 0.79, "effective_density_of_conduction_states_at_300_K_per_cm3": 1.8e+19, "conduction_bottom_at": "near k = (0, 0.52, 0.5)", "distance_to_the_next_conduction_band_of_its_spin_eV": 3.92, "distance_to_the_conduction_bottom_of_the_other_spin_eV": 1.97, "hole_mass_mₑ": 1.0, "hole_masses_by_direction_mₑ": {"at 18° from a": 0.5, "at 18° from the normal to the ab plane": 1.9, "along b": 2.3}, "hole_density_of_states_mass_mₑ": 0.78, "effective_density_of_valence_states_at_300_K_per_cm3": 1.7e+19, "valence_top_at": "zone-boundary point k = (0, 0, 0.5)", "distance_to_the_next_valence_band_of_its_spin_eV": 1.76, "distance_to_the_valence_top_of_the_other_spin_eV": 1.83}, "structure": {"cell": {"a": 9.794, "b": 5.549, "c": 6.854, "beta": 91.24}, "sites": [["Mn", "2a", 0, 0, 0], ["Ga", "4i", 0.3362, 0, 0.6653], ["Ac", "2c", 0, 0, 0.5], ["Ac", "4i", 0.3322, 0, 0.1673], ["O", "2d", 0, 0.5, 0.5], ["O", "4f", 0.25, 0.25, 0.5], ["O", "4i", 0.1852, 0, 0.8394], ["O", "8j", 0.072, 0.2463, 0.1724]], "relaxed_in": "r²SCAN+U (U = 1.7 eV on Mn)", "starting_structure": "a calculated one from the Alexandria database"}, "ground_state": {"method": "r²SCAN+U", "program": "dft", "energy_above_hull_meV_per_atom": 19, "magnetic_order": "ferromagnetic", "kind_of_order_is_decided_in_this_method": false}, "notes_on_the_results": {"notes": ["The gap of these bands, 0.67 eV, is well under HSE06's, 2.11, but HSE06 can overstate the gaps of such compounds, so either may be the nearer.", "The remaining notes are on the crystal's structure and ground state.", "The crystal's relaxation began in space group P-3m1 with 15 atoms in the primitive cell, and didn't keep that symmetry.", "The magnetic order is undecided, since the lowest states are too close to rank with confidence.", "The gap depends on the order: in r²SCAN+U and on the same k-points, another state, with opposed spins and no net moment, has a gap that is 0.30 eV wider."]}, "run_times": {"this_property": ["r²SCAN+U single point with band energies, 5 runs (15 atoms, 360 k-points, spin-polarised): from 30 s (bands at 86 k-points) to 2.0 min (bands at 258 k-points) on 16 vCPUs, summing to 5.4 min.", "BoltzTraP2, band interpolation and Boltzmann transport (15 atoms, 2 bands, 596 irreducible k-points): 5 s on 4 vCPUs (Intel Xeon).", "Together these used 86 vCPU-minutes."]}}